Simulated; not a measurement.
{"formula": "Ba3Sr2Sb3", "space_group": "P6_3/mcm", "property": "band gap", "method": {"name": "HSE06, without phonons or spin–orbit coupling, but for the values that name the coupling", "program": "dft", "known_error": "We have no test on such magnets, and in our tests on 44 magnetic insulators of 3d metals HSE06 missed the measured gap by 0.7 eV on average."}, "notes": ["The least direct gap is taken within one spin.", "That is with the moments along c, and is only an estimate, since a magnet's band edges may be other states in the two methods.", "The remaining notes are on the crystal's structure and ground state.", "r²SCAN+rVV10 can choose the wrong magnetic order, or give one to a crystal that really has none."], "caution": "The crystal's structure or ground state is in some doubt; see the notes after the results.", "values": {"band_gap_eV": 0.48, "gap_type": "indirect", "valence_top_at": "K", "conduction_bottom_at": "Γ", "least_direct_gap_eV": 0.53, "least_direct_gap_at": "Γ", "band_gap_with_spin_orbit_eV": 0.48}, "structure": {"cell": {"a": 9.865, "c": 7.526}, "sites": [["Ba", "6g", 0.2546, 0, 0.25], ["Sr", "4d", "1/3", "2/3", 0], ["Sb", "6g", 0.6062, 0, 0.25]], "relaxed_in": "r²SCAN+rVV10", "starting_structure": "a calculated one, made by putting other elements into a structure from the Materials Project or the Crystallography Open Database and relaxing it with the learned potential PET-OMat"}, "ground_state": {"method": "r²SCAN+rVV10", "program": "dft", "energy_above_hull_meV_per_atom": 10, "band_gap_eV": 0.4, "band_gap_with_spin_orbit_eV": 0.4, "magnetic_order": "ferromagnetic", "kind_of_order_is_decided_in_this_method": false}, "notes_on_the_results": {"notes": ["Both edges belong to the majority spin.", "Spin–orbit coupling doesn't change the gap in r²SCAN+rVV10 on this structure, and so is taken not to change HSE06's.", "The remaining notes are on the crystal's structure and ground state.", "The magnetic order is undecided, since a rougher run with opposed spins, which are slight within the atomic spheres, ended near or below parallel spins and wasn't followed up."]}, "run_times": {"this_property": ["HSE06 single point with band energies (16 atoms, 3×3×3 k-mesh, bands at 5 k-points, spin-polarised): 93 s on 16 vCPUs (AMD EPYC)."]}}